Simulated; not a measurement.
{"formula": "PuBrCl3", "space_group": "Cmcm", "property": "relaxed structure and formation energy", "method": {"name": "r²SCAN+rVV10", "program": "dft", "known_error": "On compounds of Pa to Cm in our tests, with or without rVV10, it missed over 50 measured formation enthalpies by 0.07 to 0.08 eV per atom and 147 volumes by 2.2% on average."}, "notes": ["A learned potential took the relaxation's first steps, and DFT finished it. No distortion of lower symmetry was looked for, except any that an order of spins or orbitals brings, so the crystal may be unstable against one.", "The values with spin–orbit coupling rest on a further run, with no atom moved and the spins started along c. All the others leave it out. With Pa to Cm we haven't tested the coupling's effect on the formation energy against measurement, and it can differ much between functionals and between programs.", "The hull is built from a list of measured and predicted phases of these elements, in the same method. Most of those were relaxed by a learned potential and then loosely by DFT, which in a few left the potential's cell as it was.", "In our tests the cohesive energies of Th to Cm missed by up to 1 eV per atom.", "The density takes Pu's mass number as 244.", "A label such as Cl1 counts that element's sites, in the structure's order.", "The formation energy is relative to distorted δ-Pu (not its usual form, antiferromagnetic in r²SCAN+rVV10, unlike the real metal), solid Br₂ and Cl₂ molecules.", "A partly filled 5f shell has several states in r²SCAN, and a calculation can end in one that is up to 0.1 eV per atom above the lowest, with another gap and another ranking of the magnetic orders.", "The moments on plutonium are the spins alone, without the orbital moment, which opposes the spin and is usually as large or larger. The real moments on plutonium, and their order, may be quite different, or they may vanish.", "Plutonium has no stable isotope, so this crystal is radioactive.", "r²SCAN+rVV10 can choose the wrong magnetic order, or give one to a crystal that really has none."], "caution": "Some of these results are doubtful; see the notes after them.", "structure": {"cell": {"a": 8.157, "b": 8.854, "c": 8.325}, "sites": [["Pu", "4c", 0, 0.0051, 0.25], ["Br", "4c", 0, 0.7047, 0.25], ["Cl", "4c", 0, 0.2867, 0.25], ["Cl", "8e", 0.2076, 0, 0]], "relaxed_in": "r²SCAN+rVV10", "before_relaxation": {"source": "a calculated one from the Alexandria database", "space_group": "P2_1/m", "cell": {"a": 6.622, "b": 8.236, "c": 6.741, "beta": 90.84}, "sites": [["Pu", "2e", 0.0013, 0.25, 0.0008], ["Br", "2e", 0.726, 0.25, 0.7091], ["Cl", "2e", 0.2586, 0.25, 0.2727], ["Cl", "4f", 0.1917, 0.5003, 0.8261]]}}, "values": {"formation_energy_eV_per_atom": -1.953, "energy_above_hull_meV_per_atom": 59, "cohesive_energy_eV_per_atom": 3.78, "band_gap_eV": 0.94, "gap_is_direct": false, "least_direct_gap_eV": 1.02, "density_g_per_cm3": 4.75, "volume_Å3_per_atom": 30.06, "magnetic_order": "ferromagnetic", "kind_of_order_is_decided_in_this_method": false, "net_moment_μB_per_formula_unit": 4.0, "formation_energy_with_spin_orbit_eV_per_atom": -1.974, "band_gap_with_spin_orbit_eV": 0.86, "dimensions_of_bonding": 1, "is_polar": false, "nearest_neighbours_Å": {"Pu–Cl": 2.49, "Pu–Br": 2.66}, "neighbours": {"Pu": "5 Cl (1 at 2.49 and 4 at 2.68 Å) and 1 Br at 2.66 Å [PuCl₅Br octahedron, angles 78 to 102°]", "Br": "1 Pu at 2.66 Å", "Cl1": "1 Pu at 2.49 Å", "Cl2": "2 Pu at 2.68 Å (102° apart)"}, "lowest_mixture_of_other_formulas": [{"formula": "PuCl3", "space_group": "P6_3/m", "share_of_atoms": 0.8, "formation_energy_eV_per_atom": -2.514, "structure_is_from": "the Materials Project"}, {"formula": "Br2", "share_of_atoms": 0.2}], "energy_above_that_mixture_meV_per_atom": 59}, "notes_on_the_results": {"notes": ["The crystal's relaxation began in space group P2_1/m with 10 atoms in the primitive cell, and ended within 0.03 Å of the higher symmetry of space group Cmcm.", "Through its 1 Br and 5 Cl, Pu shares edges with 2 Pu.", "The strongest bonds, judged by their lengths, form chains, and the shortest contact between those is Br–Cl at 3.65 Å.", "Another structure of this formula, one from Alexandria in space group P2_1/m, is level with the crystal, and has nearly the same volume.", "The magnetic order is undecided, since the lowest states are too close to rank with confidence.", "The gap depends on the order: in r²SCAN+rVV10 and on the same k-points, another state, with opposed spins and no net moment, has a gap that is 0.14 eV wider.", "The band gap is indirect, from Γ to the zone-boundary point k = (0.5, 0.5, 0). Both edges of the gap belong to the majority spin. The least direct gap within one spin lies at Γ. r²SCAN puts the filled 5f levels of plutonium too high and the empty ones too low, so the real gap may be much wider than r²SCAN's, as it was by 1.5 to 2 eV in our tests of three dioxides. Here k is in the reciprocal axes of the conventional cell."]}, "run_times": {"relaxation_and_ground_state": ["The learned potential PET-OMat, first guess at the structure, which DFT may not use (10 atoms): 7 s on 4 vCPUs (AMD EPYC).", "r²SCAN+rVV10 single point, 6 runs (10 atoms, spin-polarised): from 48 s (36 k-points, light settings) to 96 s (36 k-points) on 4 vCPUs (Intel Xeon), summing to 6.6 min.", "r²SCAN+rVV10 single point, 15 runs (spin-polarised): from 12 s (20 atoms, 20 k-points, light settings) to 54 s (10 atoms, 192 k-points) on 16 vCPUs, summing to 5.7 min.", "r²SCAN+rVV10 relaxation, 8 runs (spin-polarised): from 31 s (10 atoms, 144 k-points, 2 steps) to 9.2 min (20 atoms, 16 k-points, 13 steps) on 16 vCPUs, summing to 30 min.", "r²SCAN+rVV10 single point with band energies, 4 runs (10 atoms, spin-polarised): from 15 s (36 k-points, bands at 16 k-points) to 56 s (144 k-points, bands at 148 k-points) on 16 vCPUs, summing to 2.5 min.", "r²SCAN+rVV10+SOC single point with band energies (10 atoms, 36 k-points, bands at 16 k-points): 2.2 min on 16 vCPUs (Intel Xeon).", "Together these used 11 vCPU-hours."]}}